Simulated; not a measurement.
{"formula": "HgSbAs", "space_group": "R3m", "property": "Seebeck coefficient against doping and temperature", "of": {"carriers": "electrons"}, "method": {"name": "Boltzmann equation at a constant relaxation time, on HSE06's bands with spin–orbit coupling, as our own script fitted them to its levels and r²SCAN's", "program": "The DFT code and BoltzTraP2 26.3.1", "known_error": "In our tests on five undoped semimetals at 300 K, it had the wrong sign in two, and missed the measured coefficients by 8 to 79 μV/K, while it gave another, Fe₂VAl, a false gap of about 1 eV. In later tests with the DFT code on ScAs and WSi₂, whose bands overlap by over 1 eV, it had the right signs, and missed their small coefficients by up to 7 μV/K. Our only test on a doped crystal whose bands overlap by over 0.1 eV in r²SCAN was Cu₃SbSe₄, which is really a semiconductor, and there it missed measured coefficients by up to 370 μV/K."}, "notes": ["Each mass is that of one parabolic band with as many electrons and the same conductivity or Seebeck coefficient. Those are of the electrons alone, and count the undoped crystal's own among them.", "The values without an axis are for grains of all orientations side by side.", "While one sign of carrier conducts, the coefficient depends on how the relaxation time changes with energy, and not on its length. The second set of values has scattering in proportion to the density of states, which in doped crystals missed measurements by more, nearly always falling short, and sometimes had the wrong sign. Among undoped semimetals it had the measured sign in CoSi, NbP, NbAs, TaAs and ScAs, but on r²SCAN's bands not in Fe₂VAl.", "Doping only moves the Fermi level in the static crystal's bands, which is crude at 10²¹ per cm³. Phonon drag and polarons are left out, and whether the crystal can be so doped or so heated isn't calculated."], "caution": "Some of these results are doubtful; see the notes after them.", "values": {"net_doping_per_cm3": [1e+18, 1e+19, 1e+20, 1e+21], "seebeck_coefficient_microvolt_per_K": {"300 K": [-18, -18, -18, -21], "600 K": [-33, -33, -35, -38], "900 K": [-45, -45, -47, -51]}, "seebeck_coefficient_with_scattering_by_density_of_states_microvolt_per_K": {"300 K": [6, 6, 6, 2], "600 K": [15, 15, 14, 6], "900 K": [21, 21, 20, 11]}, "seebeck_coefficient_by_axis_microvolt_per_K": {"a": {"300 K": [-20, -20, -20, -22], "600 K": [-38, -38, -39, -41], "900 K": [-52, -52, -53, -56]}, "c": {"300 K": [-15, -15, -15, -19], "600 K": [-27, -27, -29, -34], "900 K": [-36, -36, -38, -44]}}, "conductivity_over_relaxation_time_1e18_per_ohm_m_s": {"300 K": [140, 140, 150, 210], "600 K": [140, 140, 150, 210], "900 K": [140, 150, 150, 200]}, "conductivity_over_relaxation_time_by_axis_1e18_per_ohm_m_s": {"a": {"300 K": [120, 120, 130, 190], "600 K": [120, 120, 130, 190], "900 K": [130, 130, 130, 180]}, "c": {"300 K": [180, 180, 180, 250], "600 K": [180, 180, 180, 240], "900 K": [180, 180, 190, 240]}}, "undoped_seebeck_coefficient_microvolt_per_K": {"300 K": -18, "600 K": -33, "900 K": -45}, "undoped_seebeck_coefficient_with_scattering_by_density_of_states_microvolt_per_K": {"300 K": 6, "600 K": 16, "900 K": 21}, "undoped_seebeck_coefficient_by_axis_microvolt_per_K": {"a": {"300 K": -20, "600 K": -38, "900 K": -52}, "c": {"300 K": -15, "600 K": -27, "900 K": -36}}, "undoped_conductivity_over_relaxation_time_1e18_per_ohm_m_s": {"300 K": 140, "600 K": 140, "900 K": 140}, "undoped_conductivity_over_relaxation_time_by_axis_1e18_per_ohm_m_s": {"a": {"300 K": 120, "600 K": 120, "900 K": 130}, "c": {"300 K": 180, "600 K": 180, "900 K": 180}}, "undoped_carriers_of_each_sign_per_cm3": {"300 K": 6.4e+20, "600 K": 6.6e+20, "900 K": 7e+20}, "fermi_level_above_the_conduction_band_bottom_eV": {"300 K": [0.46, 0.46, 0.47, 0.6], "600 K": [0.45, 0.45, 0.46, 0.59], "900 K": [0.43, 0.43, 0.45, 0.57]}, "conductivity_mass_in_electron_masses": {"300 K": [0.22, 0.22, 0.23, 0.26], "600 K": [0.23, 0.23, 0.23, 0.26], "900 K": [0.24, 0.24, 0.24, 0.27]}, "seebeck_mass_in_electron_masses": {"300 K": [0.98, 0.98, 1.0, 1.3], "600 K": [0.99, 0.99, 1.0, 1.3], "900 K": [1.0, 1.0, 1.0, 1.2]}, "highest_power_factor_over_relaxation_time_1e10_W_per_m_K2_s": {"300 K": 9.1, "600 K": 30, "900 K": 54}, "doping_at_that_power_factor_per_cm3": {"300 K": 1e+21, "600 K": 1e+21, "900 K": 1e+21}, "seebeck_coefficient_at_that_power_factor_microvolt_per_K": {"300 K": -21, "600 K": -38, "900 K": -51}, "overlap_of_these_bands_eV": 1.27}, "structure": {"cell": {"a": 3.864, "c": 19.985}, "sites": [["Hg", "3a", 0, 0, 0], ["Sb", "3a", 0, 0, 0.4699], ["As", "3a", 0, 0, 0.2113]], "relaxed_in": "r²SCAN+rVV10", "starting_structure": "a calculated one from the Alexandria database"}, "ground_state": {"method": "r²SCAN+rVV10", "program": "dft", "energy_above_hull_meV_per_atom": 75, "magnetic_order": "none"}, "notes_on_the_results": {"notes": ["The bands are r²SCAN's, corrected by a fit to HSE06's own levels at 74 k-points. Near the edges the fit misses a point that is left out of it by about 16 meV, on average.", "The bands have an overlap of 1.27 eV, against an overlap of 1.15 eV in r²SCAN with spin–orbit coupling. A narrow gap or an overlap can change much with the method, and these results with it.", "Within 0.3 eV of their bottom, the conduction bands have minima at the zone-boundary point k = (0, 0.5, 1) (3 valleys) and at a point near k = (0.3, 0.29, 0.01) (6 valleys, in one spin–orbit branch, 0.29 eV higher). Here k is in the reciprocal axes of the conventional cell. Near the valence band's top the fit misses one of HSE06's own levels by 27 meV. Valleys with a barrier of under 15 meV between them count as one. Where the coupling parts the spins, a valley that is named for a point may lie beside it.", "BoltzTraP2 interpolated the bands from 801 k-points that symmetry leaves distinct, and misses further points in and around the overlap by about 2 meV.", "If the real crystal has a gap, even HSE06 may leave it too narrow or closed, since the structure was relaxed without one, which can move the bonds that set it.", "The undoped crystal's own electrons and holes change the coefficient by 10 μV/K or more up to 10²¹ per cm³ at 300 K, up to 10²¹ at 600 K and up to 10²¹ at 900 K, and the second set's often at heavier doping and lower temperature too. Those values hang on the overlap, and on giving electrons and holes the same relaxation time.", "The undoped values hang on the overlap, and the coefficient above all on the assumption that electrons and holes have the same relaxation time. At 300, 600 and 900 K the two sets disagree even in its sign, so the bands alone don't settle it.", "The highest power factor is sought among the dopings of 10¹⁷ to 10²¹ per cm³ that give the coefficient the carriers' own sign, and leave the Fermi level within 0.5 eV of the overlap. At 300, 600 and 900 K it is still rising at one of those limits. At 300, 600 and 900 K its coefficient is under 100 μV/K in size, so the carriers' own conduction of heat would leave a poor thermoelectric.", "The remaining notes are on the crystal's structure and ground state.", "The crystal's strongest bonds, judged by their lengths, formed layers before its relaxation, and now form a three-dimensional network."]}, "run_times": {"this_property": ["r²SCAN single point, 2 runs (3 atoms): 5 s (108 k-points) and 28 s (2,916 k-points) on 4 vCPUs (AMD EPYC).", "r²SCAN single point with band energies (3 atoms, 500 k-points, bands at 300 k-points): 18 s on 4 vCPUs (AMD EPYC).", "r²SCAN+SOC single point with band energies, 7 runs (3 atoms, 784 k-points): from 10 s (bands at 58 k-points) to 20 s (bands at 146 k-points) on 16 vCPUs (AMD EPYC), summing to 1.9 min.", "r²SCAN+SOC single point with band energies, 3 runs (3 atoms, 784 k-points): from 27 s (bands at 8 k-points) to 32 s (bands at 28 k-points) on 4 vCPUs (AMD EPYC), summing to 89 s.", "Gaussian-process model of a hybrid's correction to the bands, 4 runs: 1 to 2 s each on 4 vCPUs (AMD EPYC), summing to 7 s.", "HSE06+SOC single point with band energies, 3 runs (3 atoms, 108 k-points, light settings): from 3.6 min (bands at 18 k-points) to 4.4 min (bands at 22 k-points) on 16 vCPUs (AMD EPYC), summing to 12 min.", "BoltzTraP2, band interpolation and Boltzmann transport (3 atoms, 12 bands, 801 irreducible k-points): 55 s on 4 vCPUs (AMD EPYC).", "BoltzTraP2, band interpolation and search for valleys (3 atoms, 12 bands, 801 irreducible k-points): 44 s on 4 vCPUs (AMD EPYC).", "Together these used 4.0 vCPU-hours."]}}